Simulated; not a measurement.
{"material": "amorphous Ga₅₀Sn₅₀ oxide", "family": "amorphous oxide semiconductors", "design": {"base": "Ga", "second": "Sn", "second_percent": 50, "third": null, "third_percent": 0, "fourth": null, "fourth_percent": 0}, "nominal_atomic_percent": {"Ga": 18.18, "O": 63.64, "Sn": 18.18}, "method": "One cell of this glass, which learned potentials quenched from the melt and DFT then relaxed. One cell's values scatter about the glass's. Springs kept the hot anions from pairing. So fast a quench leaves more disorder than a real glass has, and the composition may really crystallise or unmix. VASP then calculated the cells in r²SCAN+rVV10 at one k-point, without spin. A cell counts as relaxed if no force is over 0.15 eV/Å. A learned potential proposes how the ions follow a strain or a field, and directions in which it slides are pinned. That can leave one cell's modulus a fifth too high. The moduli are Voigt's averages, an upper bound. Neighbours are counted within 1.32 times the cation's usual distance to its three nearest anions, and their means are over the cations. The mean bond length averages each kind of bond's median. The formation energy is from the elements' crystals and molecules, whose runs had their own cutoff and k-meshes, with no correction. The electrons' responses are plain r²SCAN's. ε∞ is from our DFT code, by perturbation theory on a 3×3×3 mesh, with the cells as VASP had relaxed them. The ions' part of κ is VASP's, with Born charges from a finite field at one k-point. The spectrum is VASP's, of independent electrons on a 3×3×3 mesh, with the empty bands raised by HSE06's shift. Tauc's line is fitted where α is 30,000 to 200,000 per cm, and no gap is given where it ends well below the cells' lowest transitions. The index is at 633 nm, from our DFT code's ε∞, with that spectrum's dispersion.", "check_against_measurements": {"summary": "Against measurements on dense films and bulk glasses of oxides and oxynitrides, this method's mean error, and its root-mean-square error in a change, were: density 1% low and 5% (45 cases); Young's modulus 18% low and 21% (29 cases); index 1% high and 3% (34 cases); dielectric constant κ 3% low and 37% (76 cases); Tauc gap 13% low and 23% (31 cases, and 1 with no value). Over amorphous materials of all sorts, they were 1% high and 2% for 50 bond lengths, and 1% high and 13% for 53 coordination numbers. No formation energy or thermal conductivity was compared. Those cases had ε∞ from VASP's finite field at one k-point, so the index and κ with our DFT code's ε∞ haven't been compared with measurements.", "properties": {"density": {"bar": "met", "least_change_taken_as_resolved": "12%"}, "Young's modulus": {"bar": "missed, with an error in a change of 21% (23% among films), against a bar of 11% and 64% for predicting no change", "least_change_taken_as_resolved": "26%"}, "refractive index": {"bar": "missed, with an error in a change of 4.1% among films, against a bar of 3.5% and 19% for predicting no change", "least_change_taken_as_resolved": "7%"}, "dielectric constant κ": {"bar": "missed, with an error in a change of 37% (45% among films), against a bar of 15% and 90% for predicting no change", "least_change_taken_as_resolved": "57%"}, "mean bond length": {"bar": "missed, with an error in a change of 2.7% among films, against a bar of 2% and 22% for predicting no change", "least_change_taken_as_resolved": "4%"}, "mean coordination number": {"bar": "missed, with an error in a change of 13% (15% among films), against a bar of 10% and 69% for predicting no change", "least_change_taken_as_resolved": "17%"}}}, "atoms_in_the_cell": {"Ga": 18, "O": 63, "Sn": 18}, "density_g_per_cm3": 6.073, "youngs_modulus_gpa": 136.431, "mean_coordination": 5.389, "mean_bond_length_angstrom": 1.994, "formation_energy_ev_per_atom": -1.851, "static_dielectric_constant": 12.943, "refractive_index": 2.063, "tauc_gap_ev": 2.534, "bulk_modulus_gpa": 112.658, "shear_modulus_gpa": 52.548, "electronic_dielectric_constant": 4.074, "hse06_gap_between_levels_at_gamma_ev": 2.394, "failures": [], "structure_from_the_learned_potential": {"cubic_cell_side_angstrom": 10.643, "positions_angstrom": {"Ga": [[9.526, 10.562, 1.941], [8.643, 8.81, 4.797], [2.161, 5.714, 6.715], [1.628, 0.183, 7.736], [8.214, 3.442, 8.699], [1.189, 10.035, 10.606], [9.602, 8.076, 10.587], [10.239, 5.876, 5.412], [5.661, 1.119, 9.341], [1.878, 1.715, 2.472], [1.421, 8.227, 2.057], [6.642, 9.983, 6.777], [6.683, 5.811, 10.172], [0.668, 7.68, 8.23], [6.63, 1.952, 5.354], [6.632, 10.334, 3.377], [4.028, 4.037, 5.075], [1.497, 2.915, 6.095]], "O": [[3.01, 2.49, 4.986], [5.972, 7.003, 0.839], [10.438, 5.117, 3.679], [10.271, 9.763, 5.214], [3.583, 6.94, 6.647], [9.086, 2.123, 7.791], [5.229, 8.785, 7.179], [0.172, 1.035, 2.78], [7.99, 3.163, 4.594], [7.857, 0.569, 5.737], [5.852, 3.536, 6.177], [4.912, 10.03, 10.09], [9.487, 7.508, 8.688], [5.807, 1.512, 0.615], [6.302, 4.49, 0.877], [3.375, 4.217, 6.863], [10.287, 10.516, 7.952], [8.305, 1.473, 2.361], [0.744, 4.581, 6.254], [5.712, 1.211, 3.874], [5.656, 9.672, 1.944], [3.246, 0.63, 3.08], [3.602, 4.108, 9.676], [1.183, 6.447, 1.381], [8.671, 6.71, 0.732], [3.424, 5.176, 1.664], [0.698, 8.401, 9.98], [7.099, 0.117, 8.566], [6.301, 6.472, 6.117], [2.446, 9.551, 1.245], [2.827, 1.721, 0.866], [1.924, 0.316, 5.869], [6.655, 7.658, 9.148], [1.544, 7.709, 3.769], [3.535, 9.251, 4.945], [8.037, 5.235, 8.972], [10.574, 2.25, 5.183], [1.827, 8.97, 7.476], [1.633, 6.107, 8.523], [2.158, 0.394, 9.463], [10.387, 8.885, 1.634], [3.534, 7.238, 10.081], [9.302, 7.201, 4.229], [6.411, 9.168, 4.824], [8.518, 2.415, 10.273], [8.288, 9.559, 0.072], [4.108, 1.858, 8.63], [1.165, 3.908, 10.47], [2.734, 5.312, 4.664], [10.322, 0.473, 0.181], [6.462, 2.848, 8.823], [1.446, 2.127, 7.757], [8.323, 9.682, 3.148], [0.668, 7.143, 6.267], [5.345, 4.312, 3.828], [8.834, 4.018, 2.005], [5.362, 0.795, 6.385], [1.208, 3.35, 2.86], [4.58, 7.142, 3.48], [8.106, 8.669, 6.63], [7.175, 5.944, 3.301], [8.644, 5.444, 6.288], [5.48, 5.588, 8.639]], "Sn": [[9.787, 2.805, 3.341], [6.397, 8.86, 0.188], [5.291, 5.736, 2.325], [9.001, 6.059, 2.532], [7.908, 6.892, 7.594], [4.932, 7.818, 5.276], [8.949, 0.619, 9.337], [2.33, 2.496, 9.64], [7.319, 2.779, 1.191], [1.823, 5.291, 2.947], [3.857, 0.612, 5.024], [1.525, 8.886, 5.416], [2.37, 5.564, 10.388], [4.51, 7.384, 8.401], [7.022, 4.902, 5.045], [4.843, 3.741, 8.122], [4.136, 0.199, 1.246], [9.735, 0.826, 6.258]]}}, "structure_relaxed_by_dft": {"cubic_cell_side_angstrom": 10.636, "positions_angstrom": {"Ga": [[9.52, 10.561, 1.945], [8.644, 8.802, 4.795], [2.156, 5.707, 6.708], [1.646, 0.184, 7.741], [8.213, 3.441, 8.684], [1.193, 10.028, 10.612], [9.592, 8.074, 10.571], [10.218, 5.864, 5.416], [5.651, 1.109, 9.315], [1.892, 1.722, 2.477], [1.423, 8.215, 2.052], [6.64, 9.979, 6.771], [6.672, 5.807, 10.165], [0.668, 7.679, 8.223], [6.636, 1.958, 5.347], [6.64, 10.34, 3.373], [4.039, 4.026, 5.076], [1.508, 2.913, 6.096]], "O": [[3.014, 2.482, 4.97], [5.954, 7.001, 0.844], [10.417, 5.09, 3.685], [10.279, 9.753, 5.204], [3.589, 6.923, 6.646], [9.082, 2.115, 7.776], [5.216, 8.791, 7.182], [0.176, 1.044, 2.779], [7.998, 3.173, 4.585], [7.868, 0.566, 5.719], [5.847, 3.551, 6.168], [4.901, 10.008, 10.074], [9.476, 7.507, 8.678], [5.799, 1.504, 0.602], [6.281, 4.479, 0.873], [3.35, 4.19, 6.866], [10.287, 10.493, 7.95], [8.286, 1.465, 2.366], [0.729, 4.576, 6.255], [5.711, 1.231, 3.859], [5.659, 9.665, 1.942], [3.252, 0.613, 3.08], [3.601, 4.109, 9.685], [1.144, 6.43, 1.382], [8.651, 6.708, 0.72], [3.409, 5.192, 1.672], [0.711, 8.389, 9.977], [7.099, 0.111, 8.552], [6.302, 6.475, 6.103], [2.462, 9.537, 1.249], [2.854, 1.739, 0.872], [1.928, 0.324, 5.866], [6.656, 7.658, 9.145], [1.543, 7.678, 3.767], [3.525, 9.238, 4.944], [8.029, 5.233, 8.966], [10.57, 2.256, 5.178], [1.853, 8.96, 7.476], [1.633, 6.099, 8.522], [2.173, 0.393, 9.473], [10.38, 8.879, 1.633], [3.52, 7.238, 10.093], [9.291, 7.184, 4.228], [6.395, 9.173, 4.826], [8.496, 2.402, 10.266], [8.28, 9.566, 0.074], [4.095, 1.858, 8.61], [1.151, 3.899, 10.458], [2.739, 5.312, 4.677], [10.318, 0.484, 0.182], [6.454, 2.848, 8.803], [1.432, 2.126, 7.764], [8.326, 9.663, 3.14], [0.662, 7.143, 6.268], [5.345, 4.307, 3.809], [8.833, 4.013, 1.986], [5.36, 0.807, 6.38], [1.219, 3.364, 2.848], [4.582, 7.136, 3.48], [8.106, 8.662, 6.628], [7.179, 5.936, 3.28], [8.625, 5.431, 6.296], [5.46, 5.601, 8.629]], "Sn": [[9.792, 2.818, 3.337], [6.393, 8.851, 0.193], [5.284, 5.732, 2.316], [9.008, 6.054, 2.515], [7.893, 6.89, 7.591], [4.925, 7.81, 5.277], [8.947, 0.615, 9.329], [2.33, 2.491, 9.642], [7.304, 2.772, 1.194], [1.817, 5.309, 2.965], [3.86, 0.607, 5.017], [1.529, 8.873, 5.416], [2.353, 5.558, 10.389], [4.486, 7.402, 8.408], [7.02, 4.908, 5.031], [4.832, 3.748, 8.122], [4.14, 0.198, 1.243], [9.747, 0.824, 6.253]]}}, "run_times": ["r²SCAN response to a field in our DFT code, 4 runs (99 atoms): 26 to 29 s each on one H100."]}